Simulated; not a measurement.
{"formula": "CrB2", "space_group": "P6/mmm", "property": "magnetocrystalline anisotropy and orbital moments", "method": {"name": "r²SCAN with spin–orbit coupling, in the projected form, by second variation, summed by tetrahedra", "program": "dft", "known_error": "On 20 ferromagnetic metals in our tests, given their measured structures and orders, it had the measured easy direction for 16 and the anisotropy constant within a factor of two for 10, but another order can reverse its sign. r²SCAN has no unique form for spins that can tilt. On 60 random magnets with small cells, in the DFT code but with smearing, older PAW data and coarser k-meshes, the spin–orbit part in its multicollinear form, which we trust less, differed from the projected form's by a median of 21%, and had the other sign for 6. In the projected form, second variation came within 10% of self-consistent runs for 56 of the 58 of those that had both."}, "notes": ["The anisotropy is for 0 K, and includes the dipolar energy. We haven't tested the orbital moments against measurements.", "The remaining notes are on the crystal's structure and ground state.", "A non-collinear magnetic order, of which none was calculated, may be lower.", "r²SCAN can give a metal moments that are too large, or that the real one lacks, and can choose the wrong order."], "caution": "The crystal's structure or ground state is in some doubt; see the notes after the results.", "values": {"anisotropy_constant_MJ_per_m3": 0.12, "anisotropy_energy_meV_per_magnetic_atom": 0.018, "easy_axis": "[120]", "hard_axis": "c", "direction_is_clear_of_the_k_point_error": true, "orbital_moments_μB": {"spins along [120]": {"Cr": -0.018}, "spins along a": {"Cr": -0.014}}}, "structure": {"cell": {"a": 2.964, "c": 3.082}, "sites": [["Cr", "1a", 0, 0, 0], ["B", "2d", "1/3", "2/3", 0.5]], "relaxed_in": "r²SCAN", "starting_structure": "a measured one from the Crystallography Open Database"}, "ground_state": {"method": "r²SCAN", "program": "dft", "energy_above_hull_meV_per_atom": 0, "magnetic_order": "antiferromagnetic"}, "notes_on_the_results": {"notes": ["In the calculated order, spins are opposed in 2/3 of the Cr–Cr pairs at 2.96 Å and in none at 3.08 Å. The real crystal's pattern can be another.", "Spin–orbit coupling is added to the collinear state by second variation. In r²SCAN the spin moments within atomic spheres are Cr ±1.91 μB.", "The easiest direction is [120]. Spins along a cost 0.0180 meV per magnetic atom more, and along c, the hardest, 0.0781. The barrier between the first two is K = 0.123 MJ/m³, to within about 0.012 from the k-points and how they are summed. The order has less symmetry than the crystal, and this is for the domain whose spins are reversed by the shortest step along [110] and kept by that along a.", "In meV per magnetic atom, the energy along a less that along [120] is made of +0.064 from spin–orbit coupling in second variation with smearing, +0.002 from removing the smearing and −0.048 from the dipolar fields between the atoms (without a sample's shape). Half the change in each element's spin–orbit energy is Cr +0.063, B +0.000. That splits what two elements cause together equally between them, and would add up to the first part if second order were exact.", "Orbital moments are means over a site's atoms, projected on orthogonalised (Löwdin) atomic orbitals, in second variation, and positive where parallel to the atom's spin.", "The dipolar part is summed over the spin density of the run without spin–orbit coupling. It leaves out each atom's field on itself, taking an atom to be all the points that lie nearest to it. With touching spheres as the atoms, it would be −0.046 meV per magnetic atom, in place of −0.048.", "In its projected form, r²SCAN sees the spin density only along the direction that is being tested, so a tilt of the spins away from that direction has no exchange field.", "The finest k-mesh has 6,144 points. The directions' energies are summed on it by tetrahedra, which have no smearing but converge more slowly with the k-mesh. The density, the spin and orbital moments and the elements' shares have a Gaussian smearing of 0.1 eV. The PAW data and the cutoff, of 528 eV, are the defaults of the DFT code.", "The remaining notes are on the crystal's structure and ground state.", "In its magnetic order, a distortion strains the crystal by up to 0.5%, which is averaged out in the structure that is given."]}, "run_times": {"this_property": ["r²SCAN single point (6 atoms, 768 k-points, spin-polarised): 8 s on 4 vCPUs (Intel Xeon).", "NumPy and SciPy, dipolar sum over the spin density: 2 s on 4 vCPUs (Intel Xeon).", "r²SCAN single point with force-theorem magnetic anisotropy, continued from the converged state (6 atoms, 768 k-points, 6,144-point k-mesh for the non-self-consistent bands, spin-polarised): 96 s on 4 vCPUs (Intel Xeon).", "Together these used 7.1 vCPU-minutes."]}}